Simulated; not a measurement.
{"formula": "Rb3Pr3P4S16", "space_group": "P-1", "property": "electric field gradients and quadrupole couplings", "method": {"name": "r²SCAN+rVV10", "program": "our DFT code", "known_error": "In our tests on 74 crystals, 83 quadrupole couplings of various elements lay typically 10% from the measured ones, and within 25% four times in five, though small ones can be far off."}, "notes": ["The gradients are for atoms at rest. Vzz is the tensor's principal value of largest size. A coupling is the size of eQVzz/h, for the isotope's tabulated quadrupole moment Q (Stone, IAEA, INDC(NDS)-0833, 2021). A site's number counts its element's sites in the structure's order.", "Any hyperfine field from the 4f moments of Pr is left out.", "The remaining notes are on the crystal's structure and ground state.", "Pr is calculated as trivalent, with its 4f electrons held in the core, so their moment and levels are left out. Its PAW file is pslibrary's, regenerated with an added f projector that was set by agreement with VASP.", "The gap in r²SCAN+rVV10 is usually too narrow, but the 4f levels that are left out, above all Pr's and Tb's, can really lie inside a wide gap, and make the real one narrower still."], "caution": "Some of these results are doubtful; see the notes after them.", "values": {"sites": {"Rb1": {"Vzz_1e21_V_per_m2": -3.85, "asymmetry": 0.84, "Vzz_axis": "at 47° to its shortest bond (to S)", "isotope": "87Rb", "quadrupole_coupling_size_MHz": 12.4, "highest_NQR_line_MHz": 6.91}, "Rb2": {"Vzz_1e21_V_per_m2": -1.61, "asymmetry": 0.9, "Vzz_axis": "at 28° to its shortest bond (to S)", "isotope": "87Rb", "quadrupole_coupling_size_MHz": 5.19, "highest_NQR_line_MHz": 2.93}, "Rb3": {"Vzz_1e21_V_per_m2": 2.9, "asymmetry": 0.4, "Vzz_axis": "at 59° to its shortest bond (to S)", "isotope": "87Rb", "quadrupole_coupling_size_MHz": 9.36, "highest_NQR_line_MHz": 4.8}, "Pr1": {"Vzz_1e21_V_per_m2": null}, "Pr2": {"Vzz_1e21_V_per_m2": null}, "Pr3": {"Vzz_1e21_V_per_m2": null}, "P1": {"Vzz_1e21_V_per_m2": -1.74, "asymmetry": 0.8}, "P2": {"Vzz_1e21_V_per_m2": 2.81, "asymmetry": 0.33}, "P3": {"Vzz_1e21_V_per_m2": 2.77, "asymmetry": 0.59}, "P4": {"Vzz_1e21_V_per_m2": -1.09, "asymmetry": 0.54}, "S1": {"Vzz_1e21_V_per_m2": 15.9, "asymmetry": 0.11, "isotope": "33S", "quadrupole_coupling_size_MHz": 26.6, "highest_NQR_line_MHz": 13.3}, "S2": {"Vzz_1e21_V_per_m2": 15.6, "asymmetry": 0.13, "isotope": "33S", "quadrupole_coupling_size_MHz": 26.1, "highest_NQR_line_MHz": 13.1}, "S3": {"Vzz_1e21_V_per_m2": 17.8, "asymmetry": 0.1, "isotope": "33S", "quadrupole_coupling_size_MHz": 30.0, "highest_NQR_line_MHz": 15.0}, "S4": {"Vzz_1e21_V_per_m2": 17.2, "asymmetry": 0.13, "isotope": "33S", "quadrupole_coupling_size_MHz": 28.8, "highest_NQR_line_MHz": 14.4}, "S5": {"Vzz_1e21_V_per_m2": 17.4, "asymmetry": 0.18, "isotope": "33S", "quadrupole_coupling_size_MHz": 29.3, "highest_NQR_line_MHz": 14.7}, "S6": {"Vzz_1e21_V_per_m2": 17.9, "asymmetry": 0.21, "isotope": "33S", "quadrupole_coupling_size_MHz": 30.0, "highest_NQR_line_MHz": 15.1}, "S7": {"Vzz_1e21_V_per_m2": 18.4, "asymmetry": 0.25, "isotope": "33S", "quadrupole_coupling_size_MHz": 30.8, "highest_NQR_line_MHz": 15.6}, "S8": {"Vzz_1e21_V_per_m2": 18.1, "asymmetry": 0.17, "isotope": "33S", "quadrupole_coupling_size_MHz": 30.3, "highest_NQR_line_MHz": 15.2}, "S9": {"Vzz_1e21_V_per_m2": 18.0, "asymmetry": 0.17, "isotope": "33S", "quadrupole_coupling_size_MHz": 30.3, "highest_NQR_line_MHz": 15.2}, "S10": {"Vzz_1e21_V_per_m2": 17.7, "asymmetry": 0.19, "isotope": "33S", "quadrupole_coupling_size_MHz": 29.6, "highest_NQR_line_MHz": 14.9}, "S11": {"Vzz_1e21_V_per_m2": 17.6, "asymmetry": 0.09, "isotope": "33S", "quadrupole_coupling_size_MHz": 29.6, "highest_NQR_line_MHz": 14.8}, "S12": {"Vzz_1e21_V_per_m2": 18.2, "asymmetry": 0.19, "isotope": "33S", "quadrupole_coupling_size_MHz": 30.6, "highest_NQR_line_MHz": 15.4}, "S13": {"Vzz_1e21_V_per_m2": 17.8, "asymmetry": 0.16, "isotope": "33S", "quadrupole_coupling_size_MHz": 29.9, "highest_NQR_line_MHz": 15.0}, "S14": {"Vzz_1e21_V_per_m2": 15.8, "asymmetry": 0.13, "isotope": "33S", "quadrupole_coupling_size_MHz": 26.5, "highest_NQR_line_MHz": 13.3}, "S15": {"Vzz_1e21_V_per_m2": 16.3, "asymmetry": 0.13, "isotope": "33S", "quadrupole_coupling_size_MHz": 27.3, "highest_NQR_line_MHz": 13.7}, "S16": {"Vzz_1e21_V_per_m2": 17.0, "asymmetry": 0.16, "isotope": "33S", "quadrupole_coupling_size_MHz": 28.6, "highest_NQR_line_MHz": 14.4}}}, "structure": {"cell": {"a": 9.267, "b": 10.505, "c": 14.499, "alpha": 83.52, "beta": 87.93, "gamma": 80.34}, "sites": [["Rb", "2i", 0.1105, 0.1901, 0.2537], ["Rb", "2i", 0.231, 0.4207, 0.6492], ["Rb", "2i", 0.2934, 0.9181, 0.923], ["Pr", "2i", 0.2462, 0.4685, 0.9978], ["Pr", "2i", 0.2571, 0.7193, 0.2644], ["Pr", "2i", 0.2681, 0.9836, 0.5254], ["P", "2i", 0.0329, 0.2791, 0.9021], ["P", "2i", 0.0528, 0.7465, 0.489], ["P", "2i", 0.4944, 0.4281, 0.1848], ["P", "2i", 0.4928, 0.0647, 0.6853], ["S", "2i", 0.0011, 0.6839, 0.9612], ["S", "2i", 0.0589, 0.9133, 0.3959], ["S", "2i", 0.0581, 0.876, 0.1244], ["S", "2i", 0.0752, 0.5581, 0.1751], ["S", "2i", 0.1279, 0.5891, 0.4228], ["S", "2i", 0.1569, 0.2522, 0.4667], ["S", "2i", 0.1799, 0.747, 0.6011], ["S", "2i", 0.252, 0.2593, 0.883], ["S", "2i", 0.2732, 0.0803, 0.7038], ["S", "2i", 0.2862, 0.6311, 0.8281], ["S", "2i", 0.3957, 0.9414, 0.1949], ["S", "2i", 0.3943, 0.2885, 0.1389], ["S", "2i", 0.43, 0.4662, 0.314], ["S", "2i", 0.4436, 0.6016, 0.0959], ["S", "2i", 0.4476, 0.1016, 0.3789], ["S", "2i", 0.4511, 0.7852, 0.4058]], "relaxed_in": "r²SCAN+rVV10", "starting_structure": "a measured one from the Crystallography Open Database"}, "ground_state": {"method": "r²SCAN+rVV10", "program": "our DFT code", "energy_above_hull_meV_per_atom": 0, "magnetic_order_without_4f_moments": "none"}, "notes_on_the_results": {"notes": ["In 10²¹ V/m², Vzz comes out as −7.54 (asymmetry 0.52) at Pr1, −12.2 (asymmetry 0.94) at Pr2 and −7.2 (asymmetry 0.83) at Pr3. That isn't given as a value, since the 4f electrons are frozen as a round shell, which leaves out their own gradient.", "Where the asymmetry is near 1, Vzz's sign and axis say little."]}, "run_times": {"this_property": ["Our DFT code, r²SCAN+rVV10 single point with electric field gradients (52 atoms, 32 k-points): 66 s on 16 vCPUs (Intel Xeon)."]}}